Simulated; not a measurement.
{"reaction": "[WO(C₂O₄)(OH)₂(H₂O)] + C₂H₂O₄ ⇌ [WO₂(C₂HO₄)(C₂H₂O₄)(OH)(H₂O)]", "what": "Exchange of hydroxide, oxide or water for C₂H₂O₄, to give W(VI) with 2 × oxalate, at a net charge of 0", "ligand": {"name": "oxalate", "as_a_neutral_molecule": "C₂H₂O₄", "SMILES_without_its_movable_protons,_and_with_its_donors_numbered": "[O-:1]C(=[O:2])C([O-:3])=[O:4]"}, "about": "An equilibrium in water at 25 °C and infinite dilution, of the sort that decides what wet etches, cleans and polishes dissolve and keep in solution. A complex here has one central atom, and is given in its lowest form found, with whatever number of bound waters that has. Ions and ligands are crossed to fill series, so many of these species would really precipitate, polymerise or react further, or form too slowly to be seen, and none of that is considered.", "series": ["Exchange of hydroxide, oxide or water for C₂H₂O₄, to give M(VI) with 2 × oxalate, at a net charge of 0", "Exchange of hydroxide, oxide or water for L, with a charge of 0, to give W(VI) with 2 × L, at a net charge of 0", "Exchange of hydroxide, oxide or water for C₂H₂O₄, to give W(VI) with n × oxalate, at a net charge of 0", "Exchange of hydroxide, oxide or water for C₂H₂O₄, to give W(VI) with 2 × oxalate, at a net charge of q"], "method": {"solvent": "There are two models of the water, both inside a continuum. The fuller one gives each solute 12 explicit outer waters, beyond any that are bound to its centre. The other has no outer waters. The continuum has no hydrogen bonds, and hydrates small or highly charged ions too weakly, so without outer waters a reaction that neutralises charge is often too favourable by many powers of ten.", "structures": "The learned potential OrbMol-v2, with a cheap continuum and corrections from DFT, searched the number of bound waters, the donors, the protons' places, the shape and the conformation. The lowest forms were then relaxed in B3LYP-D4 by PySCF, in C-PCM water with SMD's radii, with def2-SVP on H to F, def2-TZVP on heavier atoms (less the main groups' f functions), and diffuse functions on N, chalcogens and halogens. They were ranked by their free energy in ωB97M-V, the main method, less 8 kJ/mol for each bound water, which is our estimate of its gain from outer waters. The lowest was given outer waters, as were any close second and any likely form with one or two more bound waters, which may last only among outer ones. The lowest of those was then taken, by that method and the potential's vibrations, or by DFT's own where those were in doubt. It's used in every method. The model with no outer waters uses the form from which that cluster was begun, which needn't be its own lowest. Except under its clusters, a species is described below as it is with no outer waters.", "outer_waters": "The learned potential searched about 250 arrangements of the outer waters on that form, and B3LYP-D4 relaxed the whole of the likeliest cluster in which the solute keeps its protons and ligands. Its vibrations are from one-sided differences of DFT's forces, less the potential's estimate of their anharmonic error. A solute X has the chemical potential of X(H₂O)₁₂, less that of (H₂O)₁₂ at a twelfth of the liquid's concentration. One minimum so stands for the liquid's many arrangements. Bound waters may come off as it relaxes, which leaves more than 12 outer ones, and those further ones are subtracted at water's own chemical potential. The solute's conformation isn't searched again among the waters, so it may keep an inner hydrogen bond that they would really open. A free ligand, or an ion with only water's ligands, usually has the mean of two or three independent searches. Any CCSD(T) value with outer waters is ωB97M-V's, plus what CCSD(T) changes in the reaction without them, in which each proton is for this counted as H₃O⁺ less H₂O. There is none if a species has another form among the waters.", "free_energies": "All methods share the terms for nuclear motion: a rigid rotor with B3LYP-D4's unscaled harmonic vibrations, from differences of its forces, with Grimme's free-rotor entropy for modes under about 100 cm⁻¹. Small imaginary wavenumbers, which waters' nearly free turns often give, count as real. The terms include the spin's multiplicity and the symmetry number, which for a complex and its clusters is that of its donors on the nearest ideal polyhedron, halved if it's chiral and its ligand isn't. A linear complex has the whole molecule's, if that is larger. Other forms, conformers and orbital degeneracy aren't counted. Solutes are at 1 mol/L, and water is the pure liquid.", "stand_ins": "So it searched again, with a closed-shell element standing in for the centre, for the outer waters of [WO(C₂O₄)(OH)₂(H₂O)], and for the outer waters of [WO₂(C₂HO₄)(C₂H₂O₄)(OH)(H₂O)]. DFT relaxed both results with the real element, and the second was taken if it was clearly lower or a new form.", "energies": "Final energies are single points by PySCF, in the def2-TZVPD basis with density fitting, in SMD's continuum of water at 25 °C, with SMD18's radii for Br and I and at least 2 Å for each metal. Elements past Kr have def2's scalar-relativistic core potentials, and there is no other relativity, no spin–orbit coupling and no counterpoise correction. The second continuum is C-PCM, with 1.2 times the van der Waals radii (1.32 Å for H, and at least 2.4 Å for metals) and no surface tensions. The values in a vacuum are on the same structures. There most ions with two or more negative charges don't bind their last electrons, which only the basis holds in.", "water": "With outer waters, a water molecule's chemical potential is the step from (H₂O)₁₂ to (H₂O)₁₃, by the means of about 16 searches of each. Without them, it's that of one molecule in the continuum, at 55.34 mol/L.", "properties": "Charges, spins and Wiberg's bond orders are of ωB97M-V's orbitals in SMD, in intrinsic atomic orbitals that are built on the free atoms' Hartree–Fock orbitals. The frontier levels are that calculation's too, where the lowest empty one is often a diffuse state, and the dipole is about the centre of mass.", "tests": "Of 464 species that were searched again with twice the starts, 13 came out over 14 kJ/mol lower with outer waters, which is 2.5 powers of ten in a constant, and 13 as much higher. The largest fall was 25 kJ/mol. Of 925 searches of outer waters on ions that had several, 1 ended over 25 kJ/mol above their middle one, or the lower of two. Such a stray is left out, but wouldn't be noticed in a complex with a ligand, which nearly always has only one. In 189 reactions with no outer waters, ωB97M-V/def2-QZVPPD was 2.9 kJ/mol from the main method on average (4.2% of their free energies' mean size). In 189 reactions with no outer waters, ωB97M-V by Psi4 was 0.9 kJ/mol from the main method on average (1.3% of their free energies' mean size).", "runs": "The runs below include those on rival forms, whose warnings needn't apply to the forms that are used."}, "doubts": ["Some of these results are doubtful; see the notes after them."], "results": [{"model": "with 12 outer waters", "equation": "[WO(C₂O₄)(OH)₂(H₂O)] + C₂H₂O₄ ⇌ [WO₂(C₂HO₄)(C₂H₂O₄)(OH)(H₂O)]", "known_error": "We found too few measured constants of this sort to check it. As a rough guide, this is the check of our binding constants. Against 553 binding constants that were measured, or follow from measured constants, ωB97M-V's values with 12 outer waters were 2.5 powers of ten off on average (50% of their mean size), with a mean error of +1.8.", "scatter": "Independent searches of one solute's outer waters scatter by about 6 kJ/mol, which here is a standard deviation of about 1.5 in the value.", "log₁₀ K of exchange": {"ωB97M-V": -9.5, "PBE0-D3(BJ)": -11.2, "r²SCAN-D4": -11.3}, "agreement": "The 3 methods agree in sign, and span 1.8, or 19% of ωB97M-V's value. They share the structures and the model of the water, whose errors aren't in that spread."}, {"model": "with no outer waters", "equation": "[WO(C₂O₄)(OH)₂(H₂O)] + C₂H₂O₄ ⇌ [WO₂(C₂HO₄)(C₂H₂O₄)(OH)(H₂O)]", "known_error": "We found too few measured constants of this sort to check it. As a rough guide, this is the check of our binding constants. Against 553 binding constants that were measured, or follow from measured constants, ωB97M-V's values with no outer waters were 9.3 powers of ten off on average (185% of their mean size), with a mean error of +9.3.", "log₁₀ K of exchange": {"ωB97M-V": -7.3, "PBE0-D3(BJ)": -6.9, "r²SCAN-D4": -6.8, "LC-ωPBE-D3(BJ)": -7.8}, "agreement": "The 4 methods agree in sign, and span 1.0, or 14% of ωB97M-V's value. They share the structures and the model of the water, whose errors aren't in that spread.", "in_another_continuum": {"ωB97M-V in C-PCM": -6.7}}], "free_energy's_parts_kJ_per_mol": {"ωB97M-V energy in a vacuum": -89.8, "ωB97M-V SMD solvation": 79.3, "B3LYP-D4 nuclear motion, with spin and symmetry": 52.3, "total with no outer waters": 41.7, "ωB97M-V change to the model with outer waters": 12.7, "total with 12 outer waters": 54.4}, "species": [{"species": "[WO(C₂O₄)(OH)₂(H₂O)]", "spin": "singlet", "coordination_number": 6, "shape": "distorted octahedral", "opposite_each_other": ["H₂O and O", "OH and carboxyl O of C₂O₄", "OH and carboxyl O of C₂O₄"], "bonds_to_the_centre": [{"donor": "carboxyl O of C₂O₄", "B3LYP-D4_lengths_Å": [2.032, 2.043], "ωB97M-V_bond_orders": [0.55, 0.53]}, {"donor": "O", "B3LYP-D4_lengths_Å": [1.703], "ωB97M-V_bond_orders": [1.88]}, {"donor": "OH", "B3LYP-D4_lengths_Å": [1.872, 1.878], "ωB97M-V_bond_orders": [0.97, 0.96]}, {"donor": "H₂O", "B3LYP-D4_lengths_Å": [2.351], "ωB97M-V_bond_orders": [0.2]}], "ωB97M-V_charges_e": {"W": 2.15, "C₂O₄": -1.17, "O": -0.55, "H₂O": 0.15, "OH, on average": -0.29}, "most_positive_proton": {"on": "O", "ωB97M-V_charge_e": 0.442, "B3LYP-D4_bond_length_Å": 0.972}, "ωB97M-V_levels_eV": {"highest filled": -10.588, "lowest empty": -0.44}, "ωB97M-V_dipole_D": 15.43, "ωB97M-V_SMD_solvation_energy_kJ_per_mol": -177.1, "B3LYP-D4_zero_point_energy_kJ_per_mol": 214.2, "symmetry_number": 1, "searched": {"relaxations by the learned potential": 660, "constitutions ranked by DFT": 75, "forms that DFT began to relax": 12}, "other_forms": [{"form": "[WO(C₂O₄)(OH)₂]", "spin": "singlet", "shape": "square pyramidal", "donors": {"carboxyl O of C₂O₄": 2, "O": 1, "OH": 2}, "free_energy_above_it_with_no_outer_waters_kJ_per_mol": {"ωB97M-V": 24.8, "PBE0-D3(BJ)": 18.7, "r²SCAN-D4": 24.7, "LC-ωPBE-D3(BJ)": 22.7}}], "its_clusters_with_outer_waters": [{"hydrogen_bonds_given_to_the_outer_waters": 4, "hydrogen_bonds_taken_from_them": 4, "ωB97M-V_charge_on_them_e": 0.35, "B3LYP-D4_bonds_to_the_centre_Å": {"carboxyl O of C₂O₄": [2.084, 2.086], "O": [1.728], "OH": [1.834, 1.841], "H₂O": [2.241]}, "ωB97M-V_chemical_potential_less_that_with_no_outer_waters_kJ_per_mol": -23.2}]}, {"species": "C₂H₂O₄", "spin": "singlet", "the_ligands'_movable_protons_are_on": {"carboxyl O": 2}, "most_positive_proton": {"on": "O", "ωB97M-V_charge_e": 0.444, "B3LYP-D4_bond_length_Å": 0.978}, "ωB97M-V_most_negative_donor's_charge_e": -0.55, "ωB97M-V_levels_eV": {"highest filled": -10.83, "lowest empty": 0.26}, "ωB97M-V_dipole_D": 4.28, "ωB97M-V_SMD_solvation_energy_kJ_per_mol": -45.9, "B3LYP-D4_zero_point_energy_kJ_per_mol": 126.8, "symmetry_number": 1, "searched": {"relaxations by the learned potential": 176, "constitutions ranked by DFT": 1, "forms that DFT began to relax": 4}, "its_clusters_with_outer_waters": [{"hydrogen_bonds_given_to_the_outer_waters": 2, "hydrogen_bonds_taken_from_them": 3, "ωB97M-V_charge_on_them_e": 0.19, "ωB97M-V_chemical_potential_less_that_with_no_outer_waters_kJ_per_mol": -1.9}, {"hydrogen_bonds_given_to_the_outer_waters": 2, "hydrogen_bonds_taken_from_them": 2, "ωB97M-V_charge_on_them_e": 0.16, "ωB97M-V_chemical_potential_less_that_with_no_outer_waters_kJ_per_mol": -6.9}, {"hydrogen_bonds_given_to_the_outer_waters": 2, "hydrogen_bonds_taken_from_them": 4, "ωB97M-V_charge_on_them_e": 0.23, "ωB97M-V_chemical_potential_less_that_with_no_outer_waters_kJ_per_mol": -8.8}]}, {"species": "[WO₂(C₂HO₄)(C₂H₂O₄)(OH)(H₂O)]", "spin": "singlet", "coordination_number": 6, "shape": "distorted octahedral", "opposite_each_other": ["H₂O and O", "O and carboxyl O of C₂H₂O₄", "OH and carboxyl O of C₂HO₄"], "bonds_to_the_centre": [{"donor": "carboxyl O of C₂HO₄", "B3LYP-D4_lengths_Å": [2.054], "ωB97M-V_bond_orders": [0.48]}, {"donor": "carboxyl O of C₂H₂O₄", "B3LYP-D4_lengths_Å": [2.382], "ωB97M-V_bond_orders": [0.18]}, {"donor": "O", "B3LYP-D4_lengths_Å": [1.718, 1.754], "ωB97M-V_bond_orders": [1.77, 1.54]}, {"donor": "OH", "B3LYP-D4_lengths_Å": [1.895], "ωB97M-V_bond_orders": [0.88]}, {"donor": "H₂O", "B3LYP-D4_lengths_Å": [2.225], "ωB97M-V_bond_orders": [0.29]}], "ωB97M-V_charges_e": {"W": 2.07, "C₂H₂O₄": 0.03, "C₂HO₄": -0.56, "H₂O": 0.13, "O, on average": -0.66, "OH": -0.35}, "the_ligands'_movable_protons_are_on": {"carboxyl O": 3}, "most_positive_proton": {"on": "O", "ωB97M-V_charge_e": 0.447, "B3LYP-D4_bond_length_Å": 0.978}, "ωB97M-V_levels_eV": {"highest filled": -10.821, "lowest empty": -0.292}, "ωB97M-V_dipole_D": 13.54, "ωB97M-V_SMD_solvation_energy_kJ_per_mol": -143.7, "B3LYP-D4_zero_point_energy_kJ_per_mol": 348.6, "symmetry_number": 0.5, "searched": {"relaxations by the learned potential": 308, "constitutions ranked by DFT": 32, "forms that DFT began to relax": 9}, "other_forms": [{"form": "[WO₂(C₂HO₄)(C₂H₂O₄)(OH)]", "spin": "singlet", "shape": "octahedral", "donors": {"carboxyl O of C₂HO₄": 2, "carboxyl O of C₂H₂O₄": 1, "O": 2, "OH": 1}, "the_ligands'_movable_protons_are_on": {"carboxyl O": 3}, "free_energy_above_it_with_no_outer_waters_kJ_per_mol": {"ωB97M-V": -8.9, "PBE0-D3(BJ)": -6.9, "r²SCAN-D4": -3.7, "LC-ωPBE-D3(BJ)": -10.0}}, {"form": "[WO₂(C₂HO₄)₂(H₂O)]", "spin": "singlet", "shape": "octahedral", "donors": {"carboxyl O of C₂HO₄": 3, "H₂O": 1, "O": 2}, "the_ligands'_movable_protons_are_on": {"carboxyl O": 2}, "free_energy_above_it_with_no_outer_waters_kJ_per_mol": {"ωB97M-V": -8.5, "PBE0-D3(BJ)": -5.2, "r²SCAN-D4": -1.2, "LC-ωPBE-D3(BJ)": -9.3}}], "B3LYP-D4_atoms_Å": "W 0.000 0.000 0.000; O -0.811 -1.530 -4.706; C 0.462 -1.238 -4.533; O 1.342 -1.334 -5.355; C 0.730 -0.738 -3.099; O -0.191 -0.622 -2.291; O 1.972 -0.475 -2.867; O 1.628 -4.386 0.232; C 0.468 -4.404 -0.102; O -0.179 -5.516 -0.401; C -0.398 -3.123 -0.226; O 0.222 -2.040 0.067; O -1.569 -3.236 -0.582; O -2.109 -0.670 -0.229; O 1.695 0.221 -0.395; O -0.094 0.262 1.695; O -0.746 1.632 -0.607; H -0.967 -1.850 -5.617; H 2.062 -0.157 -1.904; H -1.104 -5.310 -0.649; H -2.199 -1.635 -0.447; H -2.638 -0.170 -0.875; H -0.652 1.889 -1.541", "forms_compared_with_outer_waters": {"about": "Each is from its own search, and as DFT left it. Their free energies are by ωB97M-V and the learned potential's vibrations, and are unsure by about 10 kJ/mol. ", "forms": [{"form": "[WO₂(C₂HO₄)(C₂H₂O₄)(OH)(H₂O)]", "spin": "singlet", "shape": "octahedral", "donors": {"carboxyl O of C₂H₂O₄": 1, "carboxyl O of C₂HO₄": 1, "H₂O": 1, "O": 2, "OH": 1}, "the_ligands'_movable_protons_are_on": {"carboxyl O": 3}, "free_energy_kJ_per_mol": 0}, {"form": "[WO₂(C₂HO₄)₂(H₂O)]", "spin": "singlet", "shape": "octahedral", "donors": {"carboxyl O of C₂HO₄": 3, "H₂O": 1, "O": 2}, "the_ligands'_movable_protons_are_on": {"carboxyl O": 2}, "free_energy_kJ_per_mol": 12}]}, "its_clusters_with_outer_waters": [{"hydrogen_bonds_given_to_the_outer_waters": 4, "hydrogen_bonds_taken_from_them": 4, "ωB97M-V_charge_on_them_e": 0.29, "B3LYP-D4_bonds_to_the_centre_Å": {"carboxyl O of C₂HO₄": [2.042], "carboxyl O of C₂H₂O₄": [2.387], "O": [1.722, 1.758], "OH": [1.901], "H₂O": [2.201]}, "ωB97M-V_chemical_potential_less_that_with_no_outer_waters_kJ_per_mol": -16.3}], "the_first_cluster's_B3LYP-D4_atoms_Å": "W 0.000 0.000 0.000; O 0.458 -1.804 -4.665; C 1.590 -1.321 -4.252; O 2.624 -1.238 -4.888; C 1.492 -0.808 -2.802; O 0.410 -0.797 -2.212; O 2.610 -0.368 -2.323; O 0.894 -4.405 1.485; C 0.371 -4.389 0.388; O 0.322 -5.431 -0.400; C -0.351 -3.116 -0.118; O 0.188 -2.016 0.270; O -1.373 -3.228 -0.793; O -1.994 -0.681 -0.635; O 1.736 0.282 0.012; O -0.467 0.378 1.613; O -0.556 1.553 -0.944; H 0.441 -2.127 -5.651; H 2.447 -0.053 -1.368; H -0.015 -5.246 -1.345; H -2.028 -1.643 -0.865; H -2.401 -0.153 -1.381; H -1.250 1.503 -1.647; O -1.346 -4.790 -6.513; H -0.832 -5.589 -6.319; H -1.737 -4.515 -5.643; O -2.126 -0.840 -7.110; H -2.848 -1.255 -7.606; H -1.357 -1.440 -7.230; O -0.195 -5.025 -2.896; H -0.987 -4.570 -3.291; H -0.060 -5.829 -3.419; O 2.150 -3.479 -2.425; H 1.363 -4.002 -2.677; H 2.819 -3.672 -3.114; O 4.088 -3.724 -4.482; H 3.752 -2.904 -4.887; H 3.921 -4.412 -5.144; O -1.058 3.756 0.760; H -0.885 3.012 0.147; H -1.162 4.526 0.182; O 0.071 -2.603 -7.025; H -0.384 -3.488 -6.911; H 0.794 -2.727 -7.659; O -2.309 -3.885 -4.129; H -3.168 -4.226 -3.775; H -2.386 -2.905 -4.165; O -2.608 0.917 -2.628; H -2.535 0.269 -3.382; H -3.464 1.363 -2.711; O -2.228 -1.077 -4.368; H -2.314 -0.946 -5.345; H -1.265 -1.188 -4.244; O -4.548 -4.978 -3.022; H -5.251 -4.336 -2.837; H -4.127 -5.162 -2.145; O -3.106 -5.467 -0.758; H -2.458 -4.732 -0.745; H -3.557 -5.417 0.099"}], "notes_on_the_results": {"doubts": ["[WO(C₂O₄)(OH)₂(H₂O)]: Other clusters with outer waters were dropped as DFT relaxed them (in 1 attempt, a hydroxide or hydronium ion split off), so any that lasted may be untypical."]}, "run_times": ["a search by a learned potential (OrbMol-v2, with a cheap continuum), with single points by B3LYP-D4 in C-PCM water in PySCF (21 atoms): 269 s on 16 vCPUs (AMD EPYC).", "relaxation of the likeliest forms by B3LYP-D4 in C-PCM water, in PySCF, 3 runs (15 to 18 atoms): 117 to 609 s each on 8 vCPUs (AMD EPYC, Intel Xeon).", "a search by a learned potential (OrbMol-v2, with a cheap continuum), with single points and forces by B3LYP-D4 in C-PCM water in PySCF, 3 runs (21 to 26 atoms): 352 to 1,043 s each on 16 vCPUs (AMD EPYC, Intel Xeon).", "a search by a learned potential (OrbMol-v2, with a cheap continuum), with single points by B3LYP-D4 in C-PCM water in PySCF, 2 runs (3 to 8 atoms): 18 to 63 s each on 8 vCPUs (AMD EPYC).", "relaxation of the likeliest forms by B3LYP-D4 in C-PCM water, in PySCF, 2 runs (3 to 8 atoms): 17 to 76 s each on 4 vCPUs (AMD EPYC).", "vibrations by B3LYP-D4 in C-PCM water, in PySCF, 2 runs (3 to 8 atoms): 5 to 92 s each on 4 vCPUs (AMD EPYC).", "def2-TZVPD single points in PySCF, in four functionals in SMD water, and in ωB97M-V also in C-PCM and a vacuum, 11 runs (3 to 18 atoms): 11 to 928 s each on 4 vCPUs (AMD EPYC).", "vibrations by B3LYP-D4 in C-PCM water, in PySCF, 5 runs (12 to 23 atoms): 177 to 1,071 s each on 16 vCPUs (AMD EPYC).", "a search for forms with more bound waters by a learned potential (OrbMol-v2, with a cheap continuum), with single points by B3LYP-D4 in C-PCM water in PySCF, 2 runs (18 to 23 atoms): 50 to 102 s each on 8 vCPUs (AMD EPYC).", "a search of outer waters by a learned potential (OrbMol-v2, with a cheap continuum), 7 runs (44 to 59 atoms): 607 to 2,170 s each on 32 vCPUs (AMD EPYC, Intel Xeon).", "relaxation with outer waters by B3LYP-D4 in C-PCM water, in PySCF, 5 runs (44 to 51 atoms): 292 to 2,762 s each on 16 vCPUs (AMD EPYC, Intel Xeon).", "a search of outer waters by a learned potential (OrbMol-v2, with a cheap continuum), with a closed-shell stand-in for the centre, 4 runs (51 to 59 atoms): 740 to 1,987 s each on 32 vCPUs (AMD EPYC, Intel Xeon).", "vibrations with outer waters by B3LYP-D4 in C-PCM water, in PySCF, 9 runs (44 to 59 atoms): 1,257 to 3,710 s each on 32 vCPUs (AMD EPYC).", "def2-TZVPD single points in PySCF, in three functionals in SMD water, 3 runs (51 to 59 atoms): 779 to 1,896 s each on 32 vCPUs (AMD EPYC, Intel Xeon).", "def2-TZVPD single points in PySCF, in three functionals in SMD water, 3 runs (44 atoms): 649 to 722 s each on 16 vCPUs (AMD EPYC, Intel Xeon).", "relaxation of the likeliest forms by B3LYP-D4 in C-PCM water, in PySCF (23 atoms): 639 s on 16 vCPUs (AMD EPYC).", "def2-TZVPD single points in PySCF, in four functionals in SMD water, and in ωB97M-V also in C-PCM and a vacuum, 4 runs (20 to 23 atoms): 727 to 1,044 s each on 8 vCPUs (AMD EPYC).", "relaxation with outer waters by B3LYP-D4 in C-PCM water, in PySCF, 6 runs (56 to 59 atoms): 643 to 1,968 s each on 32 vCPUs (AMD EPYC)."]}